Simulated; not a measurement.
{"formula": "CrMnFeSb", "space_group": "F-43m", "property": "magnetic ground state among collinear orders", "method": {"name": "r²SCAN", "program": "dft", "known_error": "On metals of V to Ni other than oxides and halides in our tests, it told rightly whether a magnet has a net moment or is an antiferromagnet in 82 of 96, made strong magnets' net moments 14% too large on average, and gave moments to 13 of 22 that have no magnetic order. Its competing phases and elements may have used any of our builds. Put on one zero, their energies agreed within 0.13 meV per atom in nine of ten, but about one magnetic run in fifty ended in another state."}, "notes": ["The moments are spins alone, and a site's is that within a sphere whose radius is about 0.4 of its atom's shortest bond.", "The values with spin–orbit coupling rest on a further run, with no atom moved and the spins started along c. All the others leave it out.", "The polarisation is averaged over about 0.1 eV.", "r²SCAN puts the magnetic metals Cr, Fe and Co too low in energy beside many of their compounds, so one that has been made can seem unstable, most of all where that element is among its competing phases.", "In our tests r²SCAN made most magnetic metals' net moments too large, a few by over half. A weak moment can be several times too large, and even a large one may not be real."], "caution": "Some of these results are doubtful; see the notes after them.", "values": {"magnetic_order": "ferrimagnetic", "kind_of_order_is_decided_in_this_method": true, "net_moment_μB_per_formula_unit": 2.0, "magnetisation_T": 0.4, "site_moments_μB": {"Cr": -3.1, "Mn": 3.64, "Fe": 1.66, "Sb": 0.05}, "spin_polarisation_at_fermi_level_percent": 96, "whole_band_gap_of_the_insulating_spin_eV": 0.41, "with_spin_orbit": {"sizes_of_spin_moments_μB": {"Cr": 3.1, "Mn": 3.64, "Fe": 1.65}, "net_spin_moment_μB_per_formula_unit": 2.0}, "without_it_on_the_same_k_points": {"sizes_of_spin_moments_μB": {"Cr": 3.1, "Mn": 3.64, "Fe": 1.65}, "net_spin_moment_μB_per_formula_unit": 2.0}, "list_of_orders": [{"order": "the ground state's order (spins opposed in all of the Cr–Mn pairs at 2.67 Å, none of the Fe–Mn pairs at 2.67 Å and all of the Cr–Fe pairs at 3.08 Å)", "energy_meV_per_magnetic_atom": -302}, {"order": "spins opposed in 3/4 of the Cr–Mn pairs at 2.67 Å, 1/4 of the Fe–Mn pairs at 2.67 Å and half of the Cr–Fe pairs at 3.08 Å (2.4 μB on Fe)", "energy_meV_per_magnetic_atom": -206}, {"order": "Cr and Fe opposed to Mn (spins opposed in all of the Cr–Mn pairs at 2.67 Å, all of the Fe–Mn pairs at 2.67 Å and none of the Cr–Fe pairs at 3.08 Å) (2.5 μB on Fe)", "energy_meV_per_magnetic_atom": -122}, {"order": "parallel spins (2.3 μB on Fe)", "energy_meV_per_magnetic_atom": 0}]}, "structure": {"cell": {"a": 6.169}, "sites": [["Cr", "4a", 0, 0, 0], ["Mn", "4c", 0.25, 0.25, 0.25], ["Fe", "4b", 0.5, 0.5, 0.5], ["Sb", "4d", 0.75, 0.75, 0.75]], "relaxed_in": "r²SCAN", "starting_structure": "a calculated one from the Open Quantum Materials Database"}, "ground_state": {"method": "r²SCAN", "program": "dft", "energy_above_hull_meV_per_atom": 185}, "notes_on_the_results": {"notes": ["By their coarse meshes of k-points, the list's energies can be several meV off.", "Spins are opposed in all of the Cr–Mn pairs at 2.67 Å and in none of the Fe–Mn pairs at 2.67 Å.", "This is the lowest state found from 15 collinear starts. The list's distances and energies, per Cr or Mn or Fe atom, are from rougher runs with fewer k-points, on the structure relaxed from parallel spins. With the two compared states relaxed and with the full k-points, this state lies 303 meV per Cr or Mn or Fe atom below parallel spins. The list leaves out further states, from −116 up.", "It is a half-metal, with its gap in the minority spin."]}}